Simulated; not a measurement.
{"formula": "C14H17ClN2O3", "space_group": "P-1", "property": "effective masses", "method": {"name": "r²SCAN+rVV10 without spin–orbit coupling or phonons, as the bare bands' conductivity masses, averaged over each edge's carriers at 300 K", "program": "The DFT code and BoltzTraP2 26.3.1"}, "notes": ["A carrier's mass is the harmonic mean over directions.", "The distance to the next band is the least at one k-point, among the states within 0.1 eV of the edge.", "Values are capped at 50 mₑ. A heavier mass is only rough, and the interpolation's noise can make it far too light.", "Coordinates of k are in the reciprocal axes of the conventional cell.", "The remaining notes are on the crystal's structure and ground state.", "In a crystal of molecules, the gap in r²SCAN+rVV10 was typically 35 to 45% narrower than by G₀W₀ in our tests."], "structure": {"cell": {"a": 6.706, "b": 9.093, "c": 11.652, "alpha": 94.34, "beta": 100.9, "gamma": 102.92}, "sites": [["C", "2i", 0.0255, 0.4757, 0.1965], ["C", "2i", 0.073, 0.6113, 0.131], ["C", "2i", 0.1565, 0.7668, 0.5242], ["C", "2i", 0.1897, 0.8765, 0.1727], ["C", "2i", 0.2063, 0.9028, 0.7241], ["C", "2i", 0.2134, 0.9119, 0.6061], ["C", "2i", 0.2589, 0.0096, 0.2636], ["C", "2i", 0.2578, 0.0307, 0.8068], ["C", "2i", 0.2771, 0.0587, 0.5734], ["C", "2i", 0.3294, 0.1632, 0.235], ["C", "2i", 0.3371, 0.1848, 0.1082], ["C", "2i", 0.3195, 0.1738, 0.7724], ["C", "2i", 0.3307, 0.1906, 0.656], ["C", "2i", 0.4001, 0.3465, 0.6211], ["H", "2i", 0.0355, 0.6266, 0.8672], ["H", "2i", 0.0663, 0.376, 0.9297], ["H", "2i", 0.0318, 0.7654, 0.4488], ["H", "2i", 0.0938, 0.5143, 0.7532], ["H", "2i", 0.1107, 0.6709, 0.5725], ["H", "2i", 0.1658, 0.4627, 0.2555], ["H", "2i", 0.1939, 0.6053, 0.0809], ["H", "2i", 0.1588, 0.791, 0.7511], ["H", "2i", 0.179, 0.1559, 0.0536], ["H", "2i", 0.2465, 0.0167, 0.897], ["H", "2i", 0.2873, 0.7512, 0.4857], ["H", "2i", 0.2888, 0.3701, 0.5473], ["H", "2i", 0.3411, 0.1944, 0.4386], ["H", "2i", 0.3604, 0.2747, 0.8363], ["H", "2i", 0.4264, 0.1123, 0.0737], ["H", "2i", 0.4205, 0.4336, 0.6946], ["H", "2i", 0.4493, 0.6376, 0.4055], ["O", "2i", 0.1483, 0.7448, 0.2174], ["O", "2i", 0.168, 0.8841, 0.0669], ["O", "2i", 0.382, 0.2736, 0.3123], ["N", "2i", 0.2467, 0.9779, 0.3717], ["N", "2i", 0.2934, 0.0852, 0.4584], ["Cl", "2i", 0.4573, 0.376, 0.0924]], "relaxed_in": "r²SCAN+rVV10", "starting_structure": "a measured one from the Crystallography Open Database"}, "values": {"electron_mass_mₑ": 4.6, "electron_masses_by_direction_mₑ": {"at 5° from [10−1]": 2.1, "at 26° from [101]": 5.6, "normal to the ac plane": "over 50"}, "electron_density_of_states_mass_mₑ": 5.2, "effective_density_of_conduction_states_at_300_K_per_cm3": 3e+20, "conduction_bottom_at": "zone-boundary point k = (−0.5, 0.5, 0.5)", "distance_to_the_next_conduction_band_eV": 0.12, "hole_mass_mₑ": 8.2, "hole_masses_by_direction_mₑ": {"at 4° from c": 3.1, "at 7° from a": 28, "normal to the ac plane": "over 50"}, "hole_density_of_states_mass_mₑ": 9.6, "effective_density_of_valence_states_at_300_K_per_cm3": 7.5e+20, "valence_top_at": "near k = (−0.28, 0.11, 0.39)", "distance_to_the_next_valence_band_eV": 0.32}, "ground_state": {"method": "r²SCAN+rVV10", "program": "dft", "energy_above_hull_meV_per_atom": 240, "magnetic_order": "none"}, "notes_on_the_results": {"notes": ["Electrons, whose edge lies at the zone-boundary point k = (−0.5, 0.5, 0.5): 2.13 mₑ at 5° from [10−1], 5.60 at 26° from [101] and 350 normal to the ac plane, with a harmonic mean of 4.61. Their density-of-states mass, with all bands and valleys, is 5.17 mₑ. At the edge's own wavevector, the next band lies 0.22 eV higher. Among the states within 0.1 eV of the edge, that vertical distance falls to about 0.12 eV.", "Holes, whose edge lies at a point near k = (−0.28, 0.11, 0.39): 3.13 mₑ at 4° from c, 27.7 at 7° from a and 97 normal to the ac plane, with a harmonic mean of 8.21. Their density-of-states mass, with all bands and valleys, is 9.62 mₑ. At the edge's own wavevector, the next band lies 0.47 eV lower. Among the states within 0.1 eV of the edge, that vertical distance falls to about 0.32 eV.", "The remaining notes are on the crystal's structure and ground state.", "Its volume ends 8% smaller than in the measured structure from which it began. The calculation leaves out thermal and zero-point expansion."], "on_the_method": {"known_error": "We have no test on crystals of molecules or on bands as narrow as its electrons' and holes', whose masses depend strongly on the functional, and whose real carriers often hop as small polarons."}}, "run_times": {"this_property": ["r²SCAN+rVV10 single point with band energies, 6 runs (74 atoms, 18 k-points): from 21 s (bands at 1 k-point) to 2.5 min (bands at 268 k-points) on 16 vCPUs (Intel Xeon), summing to 8.5 min.", "BoltzTraP2, band interpolation and Boltzmann transport (74 atoms, 4 bands, 549 irreducible k-points): 4 s on 4 vCPUs (AMD EPYC).", "Together these used 2.3 vCPU-hours."]}}